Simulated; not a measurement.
{"film": "amorphous In–Ga–Zn oxide (In:Ga:Zn = 1:1:2)", "defect": "one added H", "series": "Added H atoms in amorphous In–Ga–Zn oxide (In:Ga:Zn = 1:1:2), from site to site", "method": "Plane-wave PAW DFT in our DFT code, at the one k-point (¼, ¼, ¼) and at the film's own fixed lattice. r²SCAN found the structures, with the middle of a smooth cutoff at 330 eV in the searches and then at 540 eV. HSE06, DD-PBE0 and HISS are single points at those structures, at 510 eV. DD-PBE0 has 1/ε∞ = 0.28 of exact exchange, by the film's calculated ε∞, and HISS is a double range-separated hybrid. An even number of electrons was relaxed without spin, and then tested for a lower magnetic state in r²SCAN, but in the hybrids only at saddles with a narrow gap. \"HSE06, relaxed\" is no single point, but has each structure converged again in HSE06. At each charge DFT relaxed starting structures about the site, and for a full shell that stayed there a learned potential proposed more. The lowest form at the site was taken, which needn't be the lowest in the cell. Where hops were searched, it then settled, step by step, into any lower minimum that it reaches with its electrons kept, either over less than 0.2 eV or, if that minimum is no hop away, by a way no higher than its lowest hop. Values are for the settled form unless they say otherwise. H was searched throughout one sphere, of radius 3.5 Å about an O, so its forms lie at different places. At +1 it's a hydroxyl. At −1 it was searched as H⁻ on metal, and separately as a hydroxyl beside two electrons that metals trap within 4.2 Å of the H, and a level takes the lower of those in each method unless it says otherwise. That second search mostly began by drawing two metals together as the O between them made way. It had no learned potential, hops or settling, so how fast its form arises is unknown, and charge 0 wasn't started from it. A hop moves an O or H by over 1.5 Å to another site, or changes what an H is bonded to. It keeps any trapped electrons at every minimum and saddle on its way, and in r²SCAN has a barrier back of at least 0.15 eV. Its barrier is r²SCAN's highest saddle over the start, with no zero-point energy or correction for images. Where it has several, those within 0.1 eV of that one were tested too, and some lower ones, as where its prefactor is large. Its rate adds the waiting time over any of them that lengthens the wait by a quarter or more in some method. An untested one may still be the slowest. A rate is along that one way, and counts no time in any minimum but the start. A hop's end may fall further. A single hop may be undone, so these aren't the activation energies of diffusion. Climbing-image nudged elastic bands (NEBs) ran towards the likeliest neighbouring minima. A saddle was sought at each hump, and any that converged was relaxed down both sides, until saddles, or NEBs with no hump, joined the two ends, or a few rounds had run. The lowest hops found are given, with each sort of end in turn. Rates are from harmonic transition-state theory with quantum modes and no thermal expansion, times Skodje and Truhlar's tunnelling factor for a parabolic barrier. A prefactor is one saddle's rate divided by exp(−barrier/kT), so it includes the zero-point energy, which the barrier leaves out. Every method's rate has r²SCAN's prefactor, in which any other mode within 15 cm⁻¹ of zero counts as 15. The modes are the whole cell's, at the lower cutoff. Structures and charges are r²SCAN's. In, Ga and Zn count as bonded to O within 2.65, 2.35 and 2.5 Å, and to H within 2.45, 2.2 and 2.25. A bond to O is broken or made if it passes that by 0.15 Å on both sides. Coordinates are in Å from the O, the vacant site, the H or the middle of two H.", "film's_making": "The film is modelled by 8 cubic, periodic and stoichiometric cells of 162 atoms, with no surface and no hydrogen of their own. A learned potential cooled each from a melt, at 30 K/ps from 1,900 to 700 K, at no pressure. Most compositions were cooled more slowly, but those like this one then tend to crystallise. r²SCAN relaxed the cells to zero pressure, though a cube keeps a shear stress of about 1 GPa, and aged them: it put a vacancy (neutral, and +2) or a proton at each O, or a hydride beside each metal atom, relaxed, undid that and relaxed again, and kept any form that was over 0.04 eV lower with no O–O or metal–metal bond. A wider search can still find lower ones. A sputtered or ALD film isn't made so, and its structure may differ.", "known_errors": "At 34 sites r²SCAN's search was repeated with twice the effort and another seed. Of their 50 lowest barriers, 37 stayed within 0.05 eV. The rest moved by a median of 24%, and three several-fold, mostly as the defect began in another form. At the full cutoff and with opposite finite differences, 12 hops' r²SCAN prefactors moved by 0.08 of a decade (root mean square; 20%), but the harmonic approximation itself wasn't tested. Converged again in cells eight times as large, in r²SCAN at the lower cutoff, 61 barriers moved by 0.10 eV (root mean square; 12% of their mean), and most where the defect rearranges the film widely. Nine more had saddles whose filled level lay over r²SCAN's conduction edge or within 0.3 eV of it, and at least four of those ionised. Even with their electrons kept at the defect, the nine fell by 25% on average (17% in HSE06 at those structures), and two by over 75%. At the same structures, 31 r²SCAN barriers differed in VASP by 0.05 eV (root mean square; 6%). Against the RPA at the same structures, 36 barriers of defects with H were on average 12% lower in r²SCAN, and 7 to 8% in HSE06 and DD-PBE0, while HISS's scattered by 12%. For 24 of bare vacancies, the root mean square difference was 5% in HSE06 and DD-PBE0, 10% in r²SCAN and 14% in HISS. ", "lab_check": "We found no measurement of single hops in a film, or of H⁻'s, so only H⁺'s long-range diffusion was tested. For H⁺ in crystalline In₂O₃, HSE06's diffusivity at 450 °C was 6 times the measured one, within our bar of 30 times, but its activation energy was 44% (0.21 eV) too high, which misses our bar of 25%. In amorphous InGaZnO₄, HSE06's diffusivity (a geometric mean of eight cells) was off from four measured ones by a factor of 12 (from the logarithms' root mean square), within the bar of 30, being about 12 times too low at 100 °C and 19 times too high at 400. Its activation energy was 54% (0.44 eV) over the slope through those four, which misses the bar of 25%, and the other methods' were 46 to 68% over. The search was widened after the first comparison, in which HSE06 had a factor of 14 and 61%. The four are from one study, by way of a later paper's figure, of films rich in H whose ratio we took to be 1:1:1, and don't lie on one line: deuterium's slope up to 200 °C is 0.89 eV, and H's from 300 °C is 1.29. In crystalline ZnO, where we set no bar as measured slopes disagree, HSE06's diffusivity at 300 °C was about 85 times two measured ones, which traps may lower. Models of films' anneals and transistors' drift that were built on like calculations have missed their tests against measurements.", "cell": {"atoms": "In18 Ga18 Zn36 O90", "side_Å": 12.73, "film's_density_g/cm³": 5.67}, "site": "cell 4, site 136, an O that was chosen at random, apart from its cell's others", "charges": [{"charge": "+1", "start": {"hydrogen_is": "a hydroxyl", "hydrogen": [{"nearest_O_Å": 0.998, "next_O_Å": 1.76, "between_those_O_Å": 2.76, "nearest_O's_metals": "Ga at 1.94 Å (4 O), Zn at 2.05 Å (4 O), Zn at 2.21 Å (5 O)", "Bader_charge_e": 0.62}]}, "search": "39 relaxations at neighbouring places, 56 NEBs and 55 saddles", "hops": [{"hop": "the proton moves to another O", "saddles_on_the_way": 2, "at_the_highest": "H turns on its O", "H_moves_Å": [3.08], "film's_change": {"furthest_move": "Zn by 0.90 Å", "move_over_0.5_Å": "2 Zn and 1 O", "bonds_broken": "2 Zn–O", "bonds_made": "1 Zn–O"}, "saddle": {"its_unstable_mode_moves_most": "H", "hydrogen": [{"nearest_O_Å": 0.96, "next_O_Å": 2.44, "between_those_O_Å": 3.03, "nearest_O's_metals": "Ga at 1.90 Å (4 O), Zn at 1.99 Å (4 O)", "Bader_charge_e": 0.53}], "atoms_within_3.5_Å_of_the_moving_H_xyz": "H 0.00 0.00 0.00; O -0.89 -0.30 -0.20; Zn 1.96 0.21 0.57; Ga -0.79 -1.20 -1.87; O 0.46 2.39 0.08; Zn -2.15 1.19 0.17; O 1.06 0.25 2.34; Zn -0.14 1.82 1.85; O 1.87 -1.94 0.35; O 2.49 0.24 -1.28; O 0.14 -0.26 -3.11; O -0.38 -2.90 -1.39; O -2.13 2.20 -1.44; O -0.53 -2.67 2.04; Ga -0.51 3.11 -1.43; O -2.12 1.84 2.03; Zn 0.00 -1.19 3.26; Zn 2.67 -1.77 -1.41", "imaginary_wavenumber_cm⁻¹": 539}, "end": {"hydrogen_is": "a hydroxyl", "hydrogen": [{"nearest_O_Å": 0.988, "next_O_Å": 1.72, "between_those_O_Å": 2.65, "nearest_O's_metals": "Ga at 1.92 Å (4 O), Zn at 1.98 Å (4 O)", "Bader_charge_e": 0.6}]}, "end_over_the_start_eV": {"r²SCAN": 0.43, "HSE06": 0.39, "DD-PBE0": 0.35, "HISS": 0.26, "HSE06, relaxed": 0.39}, "barrier_eV": {"r²SCAN": 0.85, "HSE06": 0.88, "DD-PBE0": 0.89, "HISS": 0.89, "HSE06, relaxed": 0.88}, "barrier's_range_across_methods": {"eV": 0.04, "percent_of_their_mean": 5}, "zero-point_change_eV": -0.02, "rates": {"100 °C": {"prefactor_THz": 16.0, "log10_of_the_rate_per_second": {"r²SCAN": 1.7, "HSE06": 1.3, "DD-PBE0": 1.2, "HISS": 1.1, "HSE06, relaxed": 1.3}, "range_in_decades": 0.6, "H's_rate_over_D's": 1.6}, "250 °C": {"prefactor_THz": 15.0, "log10_of_the_rate_per_second": {"r²SCAN": 5.0, "HSE06": 4.7, "DD-PBE0": 4.6, "HISS": 4.6, "HSE06, relaxed": 4.7}, "range_in_decades": 0.4, "H's_rate_over_D's": 1.4}, "400 °C": {"prefactor_THz": 15.0, "log10_of_the_rate_per_second": {"r²SCAN": 6.8, "HSE06": 6.6, "DD-PBE0": 6.6, "HISS": 6.5, "HSE06, relaxed": 6.6}, "range_in_decades": 0.3, "H's_rate_over_D's": 1.3}}}, {"hop": "the proton moves to another O", "saddles_on_the_way": 1, "H_moves_Å": [1.42], "film's_change": {"furthest_move": "O by 0.42 Å"}, "saddle": {"its_unstable_mode_moves_most": "H", "hydrogen": [{"nearest_O_Å": 1.246, "next_O_Å": 1.26, "between_those_O_Å": 2.36, "nearest_O's_metals": "Ga at 1.92 Å (4 O), Zn at 2.00 Å (4 O), In at 2.36 Å (6 O)", "Bader_charge_e": 0.59}], "atoms_within_3.5_Å_of_the_moving_H_xyz": "H 0.00 0.00 0.00; O 0.04 -0.96 -0.79; O 0.07 1.26 0.01; Ga -0.13 0.66 -1.79; O 0.14 -1.07 2.24; O 2.53 -0.41 0.50; Zn 2.01 1.62 0.53; In 1.41 -2.13 0.73; Zn -1.24 -2.50 -0.87; Zn -1.31 2.66 0.35; O -1.92 0.62 -2.24; O -2.47 -1.68 0.50; Ga -1.67 -1.39 2.20; In -3.03 0.00 -0.63; O -2.87 1.52 0.72; O 0.82 1.43 -3.07", "imaginary_wavenumber_cm⁻¹": 1313}, "end": {"hydrogen_is": "a hydroxyl", "hydrogen": [{"nearest_O_Å": 0.979, "next_O_Å": 2.12, "between_those_O_Å": 2.67, "nearest_O's_metals": "Ga at 1.95 Å (4 O), Zn at 2.03 Å (4 O)", "Bader_charge_e": 0.58}]}, "end_over_the_start_eV": {"r²SCAN": 0.57, "HSE06": 0.57, "DD-PBE0": 0.56, "HISS": 0.56, "HSE06, relaxed": 0.56}, "barrier_eV": {"r²SCAN": 1.04, "HSE06": 1.08, "DD-PBE0": 1.09, "HISS": 1.17, "HSE06, relaxed": 1.07}, "barrier's_range_across_methods": {"eV": 0.13, "percent_of_their_mean": 12}, "zero-point_change_eV": -0.13, "rates": {"100 °C": {"prefactor_THz": 2800.0, "log10_of_the_rate_per_second": {"r²SCAN": 1.4, "HSE06": 0.9, "DD-PBE0": 0.7, "HISS": -0.4, "HSE06, relaxed": 1.0}, "range_in_decades": 1.8, "H's_rate_over_D's": 7.1}, "250 °C": {"prefactor_THz": 510.0, "log10_of_the_rate_per_second": {"r²SCAN": 4.7, "HSE06": 4.3, "DD-PBE0": 4.2, "HISS": 3.4, "HSE06, relaxed": 4.4}, "range_in_decades": 1.3, "H's_rate_over_D's": 3.3}, "400 °C": {"prefactor_THz": 240.0, "log10_of_the_rate_per_second": {"r²SCAN": 6.6, "HSE06": 6.3, "DD-PBE0": 6.2, "HISS": 5.6, "HSE06, relaxed": 6.4}, "range_in_decades": 1.0, "H's_rate_over_D's": 2.5}}}, {"hop": "the proton moves to another O", "saddles_on_the_way": 2, "at_the_highest": "a rearrangement on the way", "H_moves_Å": [2.36], "film's_change": {"furthest_move": "Ga by 0.89 Å", "move_over_0.5_Å": "1 Ga, 1 In, 1 O and 1 Zn", "bonds_broken": "1 In–O, 1 Ga–O and 2 Zn–O", "bonds_made": "2 In–O, 1 Ga–O and 1 Zn–O"}, "saddle": {"its_unstable_mode_moves_most": "Ga", "hydrogen": [{"nearest_O_Å": 0.982, "next_O_Å": 2.28, "between_those_O_Å": 3.18, "nearest_O's_metals": "Zn at 2.13 Å (4 O), In at 2.16 Å (4 O), Ga at 2.30 Å (5 O)", "Bader_charge_e": 0.58}], "atoms_within_3.5_Å_of_the_moving_H_xyz": "H 0.00 0.00 0.00; O -0.79 -0.57 -0.10; O 1.16 1.92 -0.39; O 1.29 -0.43 1.85; Ga -0.47 -0.84 2.16; Zn 0.11 -1.83 -1.57; O 1.59 -0.62 -1.75; In -1.96 0.89 -1.18; Ga 1.12 1.15 -2.06; O -1.76 2.24 0.32; In 2.52 -1.44 0.25; O -0.66 1.24 -2.69; O 1.11 -2.99 -0.27; O -1.61 0.42 2.77; Zn -0.14 3.31 -0.06; O -0.82 -2.61 2.07", "imaginary_wavenumber_cm⁻¹": 90}, "end": {"hydrogen_is": "a hydroxyl", "hydrogen": [{"nearest_O_Å": 0.973, "next_O_Å": 2.33, "between_those_O_Å": 3.26, "nearest_O's_metals": "Zn at 2.04 Å (4 O), In at 2.13 Å (4 O)", "Bader_charge_e": 0.56}]}, "end_over_the_start_eV": {"r²SCAN": 0.95, "HSE06": 0.98, "DD-PBE0": 0.97, "HISS": 1.04, "HSE06, relaxed": 0.97}, "barrier_eV": {"r²SCAN": 1.11, "HSE06": 1.16, "DD-PBE0": 1.17, "HISS": 1.27, "HSE06, relaxed": 1.16}, "barrier's_range_across_methods": {"eV": 0.16, "percent_of_their_mean": 14}, "zero-point_change_eV": 0.0, "rates": {"100 °C": {"prefactor_THz": 2.8, "log10_of_the_rate_per_second": {"r²SCAN": -2.6, "HSE06": -3.2, "DD-PBE0": -3.3, "HISS": -4.7, "HSE06, relaxed": -3.2}, "range_in_decades": 2.2, "H's_rate_over_D's": 0.9}, "250 °C": {"prefactor_THz": 2.9, "log10_of_the_rate_per_second": {"r²SCAN": 1.8, "HSE06": 1.3, "DD-PBE0": 1.2, "HISS": 0.2, "HSE06, relaxed": 1.3}, "range_in_decades": 1.5, "H's_rate_over_D's": 0.9}, "400 °C": {"prefactor_THz": 3.0, "log10_of_the_rate_per_second": {"r²SCAN": 4.2, "HSE06": 3.8, "DD-PBE0": 3.7, "HISS": 3.0, "HSE06, relaxed": 3.8}, "range_in_decades": 1.2, "H's_rate_over_D's": 0.9}}}], "notes": ["It also shifts to and from a neighbouring place, over less than 0.2 eV and with too low a barrier back to count as a hop."]}, {"charge": "−1", "start": {"hydrogen_is": "H on metal", "hydrogen": [{"nearest_O_Å": 2.598, "its_metals": "Zn at 1.69 Å (3 O), In at 1.90 Å (4 O)", "Bader_charge_e": -0.42}]}, "search": "40 relaxations at neighbouring places, 21 NEBs and 25 saddles", "ionising": "It can give electrons to the conduction band, as it becomes a hydroxyl. In r²SCAN the lowest such way found has its top 1.56 eV over the start. That is only an upper bound, and has no rate, since the band lies well over its true edge at this k-point.", "hops": [{"hop": "H moves among the metals", "saddles_on_the_way": 3, "at_the_highest": "a rearrangement on the way", "H_moves_Å": [3.15], "film's_change": {"furthest_move": "Zn by 1.30 Å", "move_over_0.5_Å": "3 Zn and 5 O", "bonds_broken": "1 In–O and 7 Zn–O", "bonds_made": "4 Zn–O"}, "saddle": {"its_unstable_mode_moves_most": "O", "hydrogen": [{"nearest_O_Å": 2.457, "its_metals": "Zn at 1.63 Å (3 O), Zn at 1.80 Å (4 O)", "Bader_charge_e": -0.43}], "moving_O's_metals": "Zn at 1.89 Å (4 O), In at 2.07 Å (5 O), In at 2.19 Å (5 O), Zn at 2.50 Å (5 O)", "atoms_within_3.5_Å_of_the_moving_O_xyz": "O 0.00 0.00 0.00; Zn -0.97 -1.42 0.79; In -0.54 0.86 -1.80; In 1.36 0.48 1.65; Zn 1.84 -0.91 -1.43; O 2.67 -0.37 0.29; Zn -1.06 2.40 1.24; O -2.66 -0.41 1.17; O -0.85 2.73 -0.77; O 0.93 2.48 1.34; O 0.47 -0.80 -2.84; O 0.12 -0.64 2.97; O 1.37 1.74 -2.09; O 0.36 -2.89 1.51; O -1.48 -2.96 -0.42; O -2.62 -0.91 -1.89; Zn 1.34 3.03 -0.59", "imaginary_wavenumber_cm⁻¹": 78}, "end": {"hydrogen_is": "H on metal", "hydrogen": [{"nearest_O_Å": 2.504, "its_metals": "Zn at 1.63 Å (3 O), Zn at 1.75 Å (3 O)", "Bader_charge_e": -0.43}]}, "end_over_the_start_eV": {"r²SCAN": 0.52, "HSE06": 0.33, "DD-PBE0": 0.26, "HISS": -0.08, "HSE06, relaxed": 0.33}, "barrier_eV": {"r²SCAN": 0.72, "HSE06": 0.55, "DD-PBE0": 0.49, "HISS": 0.22, "HSE06, relaxed": 0.56}, "barrier's_range_across_methods": {"eV": 0.5, "percent_of_their_mean": 98}, "zero-point_change_eV": 0.12, "other_saddles_that_slow_it": [{"over_r²SCAN's_highest_eV": {"r²SCAN": 0.0, "HSE06": 0.06, "DD-PBE0": 0.08, "HISS": 0.2}, "imaginary_wavenumber_cm⁻¹": 33, "zero-point_change_eV": 0.05, "prefactor_THz": {"100 °C": 0.87, "250 °C": 1.2, "400 °C": 1.4}}], "rates": {"100 °C": {"prefactor_THz": 0.1, "log10_of_the_rate_per_second": {"r²SCAN": 1.3, "HSE06": 3.3, "DD-PBE0": 3.9, "HISS": 6.3, "HSE06, relaxed": 3.2}, "range_in_decades": 5.1, "H's_rate_over_D's": 1.0}, "250 °C": {"prefactor_THz": 0.19, "log10_of_the_rate_per_second": {"r²SCAN": 4.3, "HSE06": 5.7, "DD-PBE0": 6.2, "HISS": 8.0, "HSE06, relaxed": 5.7}, "range_in_decades": 3.7, "H's_rate_over_D's": 1.0}, "400 °C": {"prefactor_THz": 0.25, "log10_of_the_rate_per_second": {"r²SCAN": 5.9, "HSE06": 7.1, "DD-PBE0": 7.5, "HISS": 8.9, "HSE06, relaxed": 7.0}, "range_in_decades": 3.0, "H's_rate_over_D's": 1.0}}, "notes": ["Its rates, and H's over D's (in r²SCAN), count the other saddle given too, while the barrier and the prefactor beside them are those of r²SCAN's highest alone. A height over it is from single points at both saddles, as the search left them, with spin tested only at a narrow gap. Relaxed HSE06 takes HSE06's."]}, {"hop": "from H on metal to a hydroxyl", "saddles_on_the_way": 2, "H_moves_Å": [2.48], "film's_change": {"furthest_move": "Zn by 1.10 Å", "move_over_0.5_Å": "1 Zn", "bonds_broken": "2 Zn–O", "bonds_made": "1 In–O, 1 Ga–O and 3 Zn–O"}, "saddle": {"its_unstable_mode_moves_most": "H", "hydrogen": [{"nearest_O_Å": 1.38, "next_O_Å": 2.65, "between_those_O_Å": 3.39, "nearest_O's_metals": "Ga at 1.88 Å (4 O), Zn at 1.93 Å (5 O), In at 2.26 Å (4 O)", "its_metals": "Zn at 1.71 Å (3 O), In at 1.97 Å (4 O)", "Bader_charge_e": -0.04}], "atoms_within_3.5_Å_of_the_moving_H_xyz": "H 0.00 0.00 0.00; O -0.57 0.29 1.22; Zn 1.14 -0.43 -1.19; In -0.67 1.80 -0.46; Zn -1.34 -1.44 1.60; O 2.09 -1.60 0.32; Ga 0.49 0.52 2.75; O 2.72 0.73 -1.23; O -1.29 -2.91 0.17; O 0.86 -1.87 -2.50; O -2.66 1.58 -1.01; O 0.44 2.69 -1.98; O -3.17 -0.81 0.84; O 0.51 -1.32 3.16; Zn 1.47 -2.49 1.92; O 2.27 0.95 2.47", "imaginary_wavenumber_cm⁻¹": 1162}, "end": {"hydrogen_is": "a hydroxyl", "hydrogen": [{"nearest_O_Å": 0.975, "next_O_Å": 2.05, "between_those_O_Å": 2.99, "nearest_O's_metals": "Ga at 1.96 Å (5 O), Zn at 1.97 Å (5 O), In at 2.48 Å (4 O)", "Bader_charge_e": 0.56}], "trapped_electrons": {"of_the_highest_filled_level": "In with 4 O has 20% (and gains 0.57 e), Zn with 3 O has 18% (and gains 0.45 e)", "closest_of_those_metals": "In–Zn at 2.67 Å, against 3.16 in the perfect film"}}, "end_over_the_start_eV": {"r²SCAN": 0.55, "HSE06": 0.58, "DD-PBE0": 0.65, "HISS": 0.98}, "barrier_eV": {"r²SCAN": 1.35, "HSE06": 1.45, "DD-PBE0": 1.51, "HISS": 1.75, "HSE06, relaxed": 1.44}, "barrier's_range_across_methods": {"eV": 0.4, "percent_of_their_mean": 27}, "zero-point_change_eV": -0.09, "rates": {"100 °C": {"prefactor_THz": 290.0, "log10_of_the_rate_per_second": {"HSE06": -5.1, "DD-PBE0": -5.9, "HISS": -9.1, "HSE06, relaxed": -5.0}, "range_in_decades": 4.2, "H's_rate_over_D's": 3.4}, "250 °C": {"prefactor_THz": 100.0, "log10_of_the_rate_per_second": {"HSE06": 0.0, "DD-PBE0": -0.5, "HISS": -2.8, "HSE06, relaxed": 0.1}, "range_in_decades": 3.0, "H's_rate_over_D's": 2.1}, "400 °C": {"prefactor_THz": 67.0, "log10_of_the_rate_per_second": {"HSE06": 3.0, "DD-PBE0": 2.5, "HISS": 0.7, "HSE06, relaxed": 3.1}, "range_in_decades": 2.3, "H's_rate_over_D's": 1.8}}, "notes": ["At the saddle, in r²SCAN, the highest filled level lies over the conduction edge or within 0.3 eV of it, so in a larger cell the band may take its electrons.", "At the end, in r²SCAN, the highest filled level lies over the conduction edge or within 0.3 eV of it, so in a larger cell the band may take its electrons.", "At the end, relaxing in HSE06 led to another structure, with a move of 0.7 Å, so that has no value."]}]}], "note_on_the_runs": "A run of rough relaxations has up to four, with the time of all and the steps of the longest.", "run_times": ["rough r²SCAN relaxations of a search, in our DFT code, 23 runs (163 atoms): 102 to 392 s each on 8 vCPUs (AMD EPYC).", "rough r²SCAN bands, with their saddles and descents, in our DFT code, 77 runs (163 atoms): 90 to 2,848 s each on 8 vCPUs (AMD EPYC).", "r²SCAN saddle search and single point, in our DFT code, 6 runs (163 atoms): 231 to 338 s each on 8 vCPUs (AMD EPYC).", "single points in HSE06, DD-PBE0, HISS, with the search for lower states, in our DFT code, 10 runs (163 atoms): 37 to 71 s each on one H200.", "HSE06 saddle search and single point, in our DFT code, 5 runs (163 atoms): 28 to 40 s each on one H200.", "r²SCAN relaxation and single point, in our DFT code, 5 runs (163 atoms): 191 to 316 s each on 8 vCPUs (AMD EPYC).", "HSE06 relaxation and single point, in our DFT code, 5 runs (163 atoms): 21 to 31 s each on one H200.", "the whole cell's rough r²SCAN force constants, by finite differences, in our DFT code, 7 runs (163 atoms): 162 to 203 s each on one H200.", "the whole cell's rough r²SCAN force constants, by finite differences, in our DFT code (163 atoms): 188 s on one H100.", "single points in r²SCAN, HSE06, DD-PBE0, HISS, with the search for lower states, in our DFT code, 2 runs (163 atoms): 43 to 46 s each on one H100."]}